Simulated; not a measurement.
{"formula": "Na3SbTe3", "space_group": "P2_13", "property": "effective masses", "method": {"name": "r²SCAN+rVV10 without spin–orbit coupling or phonons, as the bare bands' conductivity masses, averaged over each edge's carriers at 300 K", "program": "The DFT code and BoltzTraP2 26.3.1", "known_error": "We have no test on bands as narrow as its holes', whose masses depend strongly on the functional, and whose real carriers often hop as small polarons, while in our tests the electrons' masses of 12 semiconductors were 8% off HSE06's."}, "notes": ["The distance to the next band is the least at one k-point, among the states within 0.1 eV of the edge.", "Spin–orbit coupling on its heavy atoms can change the masses markedly.", "Coordinates of k are in the reciprocal axes of the conventional cell.", "The remaining notes are on the crystal's structure and ground state.", "The gap in r²SCAN+rVV10 is typically 20 to 30% too narrow, by our tests.", "With spin–orbit coupling a gap in r²SCAN+rVV10 is usually too narrow, so it needn't be nearer the real one than the gap without."], "caution": "The crystal's structure or ground state is in some doubt; see the notes after the results.", "structure": {"cell": {"a": 9.531}, "sites": [["Na", "4a", 0.068, 0.068, 0.068], ["Na", "4a", 0.5781, 0.5781, 0.5781], ["Na", "4a", 0.8376, 0.8376, 0.8376], ["Sb", "4a", 0.288, 0.288, 0.288], ["Te", "12b", 0.0079, 0.2468, 0.3695]], "relaxed_in": "r²SCAN+rVV10", "starting_structure": "a calculated one from the Materials Project"}, "values": {"electron_mass_mₑ": 3.0, "electron_density_of_states_mass_mₑ": 9.6, "effective_density_of_conduction_states_at_300_K_per_cm3": 7.5e+20, "conduction_bottom_at": "near k = (0.42, 0.39, 0.39)", "distance_to_the_next_conduction_band_eV": 0.0, "hole_mass_mₑ": 3.1, "hole_density_of_states_mass_mₑ": 13, "effective_density_of_valence_states_at_300_K_per_cm3": 1.2e+21, "valence_top_at": "near k = (0.44, 0.33, 0)", "distance_to_the_next_valence_band_eV": 0.0}, "ground_state": {"method": "r²SCAN+rVV10", "program": "dft", "energy_above_hull_meV_per_atom": 9, "magnetic_order": "none"}, "notes_on_the_results": {"notes": ["The remaining notes are on the crystal's structure and ground state.", "The ground state's band edges weren't searched for again with spin–orbit coupling, so its gap with that may be too wide."]}, "run_times": {"this_property": ["r²SCAN+rVV10 single point with band energies, 7 runs (28 atoms, 3×3×3 k-mesh): from 9 s (bands at 2 k-points) to 4.2 min (bands at 242 k-points) on 16 vCPUs (AMD EPYC), summing to 15 min.", "BoltzTraP2, band interpolation and Boltzmann transport (28 atoms, 16 bands, 437 irreducible k-points): 10 s on 4 vCPUs (Intel Xeon).", "Together these used 4.1 vCPU-hours."]}}